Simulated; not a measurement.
{"formula": "KAgCl2", "space_group": "P2_1/c", "property": "spin–orbit splittings at the band edges", "method": {"name": "r²SCAN with spin–orbit coupling", "program": "dft", "known_error": "In our tests on 11 semiconductors with no atom heavier than tellurium, r²SCAN's split-off energies were typically 5% under the measured ones (in Carrier and Wei, arXiv:cond-mat/0403409), while its gaps are usually too narrow, and its spin splittings have had only one test against measurement (Sakano et al., arXiv:1205.3005)."}, "notes": ["The bands, and so the gap, were made self-consistent with spin–orbit coupling, with no atom moved.", "The crystal has an inversion, which with time reversal keeps every level twofold, so no band's spins are split.", "Coordinates of k are in the reciprocal axes of the conventional cell.", "The remaining notes are on the crystal's structure and ground state.", "r²SCAN+rVV10 puts Cu's and Ag's filled d levels too high, so such a compound's gap is typically 1 to 2 eV too narrow, and can close."], "values": {"r²SCAN_gap_without_the_coupling_eV": 2.72, "r²SCAN_gap_with_the_coupling_eV": 2.7, "valence_top_at": "zone-boundary point k = (0.5, 0, 0)", "conduction_bottom_at": "Γ", "valence_spin_splitting_meV": 0, "valence_spin_splitting_coefficient_α_eV_Å": 0, "conduction_spin_splitting_meV": 0, "conduction_spin_splitting_coefficient_α_eV_Å": 0}, "structure": {"cell": {"a": 7.409, "b": 7.755, "c": 7.344, "beta": 104.18}, "sites": [["K", "4e", 0.1908, 0.0641, 0.3102], ["Ag", "4e", 0.3456, 0.6174, 0.3822], ["Cl", "4e", 0.0969, 0.7394, 0.5221], ["Cl", "4e", 0.4339, 0.1379, 0.7147]], "relaxed_in": "r²SCAN+rVV10", "starting_structure": "a calculated one from the Alexandria database"}, "ground_state": {"method": "r²SCAN+rVV10", "program": "dft", "energy_above_hull_meV_per_atom": 16, "magnetic_order": "none"}, "notes_on_the_results": {"notes": ["Without the coupling, neither edge is a threefold level that lies clear of the other bands, so no split-off energy is given."]}, "run_times": {"this_property": ["r²SCAN single point (16 atoms, 3×3×3 k-mesh): 15 s on 4 vCPUs (Intel Xeon).", "r²SCAN single point (16 atoms, 96 k-points): 10 s on 16 vCPUs (Intel Xeon).", "r²SCAN single point with band energies (16 atoms, 3×3×3 k-mesh, bands at 72 k-points): 14 s on 16 vCPUs (Intel Xeon).", "r²SCAN single point with band energies, 2 runs (16 atoms, 3×3×3 k-mesh): 23 s (bands at 19 k-points) and 26 s (bands at 9 k-points) on 4 vCPUs (Intel Xeon).", "r²SCAN+SOC single point with band energies (16 atoms, 3×3×3 k-mesh, with a search for the band edges over many further k-points): 83 s on 16 vCPUs (Intel Xeon).", "Together these used 33 vCPU-minutes."]}}